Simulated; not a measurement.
{"formula": "FeCoAs6", "space_group": "C2/m", "property": "relaxed structure and formation energy", "method": {"name": "r²SCAN", "program": "dft", "known_error": "On magnetic metals in our tests, it missed measured formation enthalpies by 0.08 eV per atom and volumes by 2% on average. Its competing phases and elements may have used any of our builds. Put on one zero, their energies agreed within 0.13 meV per atom in nine of ten, but about one magnetic run in fifty ended in another state."}, "notes": ["A learned potential took the relaxation's first steps, and DFT finished it. No distortion of lower symmetry was looked for, except any that an order of spins or orbitals brings, so the crystal may be unstable against one.", "The hull is built from a list of measured and predicted phases of these elements, in the same method. Most of those were relaxed by a learned potential and then loosely by DFT, which in a few left the potential's cell as it was.", "In our tests the cohesive energies of 22 transition metals missed by 0.4 eV per atom on average, and a compound carries its elements' errors in proportion.", "A label such as As1 counts that element's sites, in the structure's order.", "Our list of phases has no other structure of this formula, so none was compared.", "r²SCAN puts the magnetic metals Cr, Fe and Co too low in energy beside many of their compounds, so one that has been made can seem unstable, most of all where that element is among its competing phases. In our tests, the formation energies of CoSb, Co₂P, Zr₂Co, HfCo₂, FeGe, FeSi and Cr₃Si lay about 0.1 to 0.2 eV per atom above measured ones, but those of Pt's alloys with Cr or Fe (CrPt₃, FePt, FePt₃ and Fe₃Pt) lay about as far below.", "r²SCAN can give a metal moments that are too large, or that the real one lacks, and can choose the wrong order."], "caution": "Some of these results are doubtful; see the notes after them.", "values": {"formation_energy_eV_per_atom": -0.184, "energy_above_hull_meV_per_atom": 8, "cohesive_energy_eV_per_atom": 3.51, "band_gap_eV": 0.0, "states_at_fermi_level_per_eV_per_atom": 0.03, "unenhanced_sommerfeld_coefficient_mJ_per_K2_per_mol_of_atoms": 0.08, "density_g_per_cm3": 6.67, "volume_Å3_per_atom": 17.56, "magnetic_order": "antiferromagnetic", "kind_of_order_is_decided_in_this_method": true, "net_moment_μB_per_formula_unit": 0.0, "dimensions_of_bonding": 3, "is_polar": false, "nearest_neighbours_Å": {"Co–As": 2.34, "Fe–As": 2.36}, "neighbours": {"Fe": "6 As (4 at 2.36 and 2 at 2.37 Å) [FeAs₆ octahedron, angles 83 to 97°]", "Co": "6 As (4 at 2.34 and 2 at 2.35 Å) [CoAs₆ octahedron, angles 85 to 95°]", "As1": "2 Fe at 2.36 Å and 2 As at 2.48 and 2.58 Å", "As2": "2 Co at 2.34 Å and 2 As at 2.48 and 2.58 Å", "As3": "1 Co at 2.34 Å, 1 Fe at 2.37 Å and 2 As at 2.48 and 2.58 Å", "As4": "1 Co at 2.35 Å, 1 Fe at 2.36 Å and 2 As at 2.48 and 2.58 Å"}, "lowest_mixture_of_other_formulas": [{"formula": "CoAs3", "space_group": "Im-3", "share_of_atoms": 0.5, "formation_energy_eV_per_atom": -0.285, "structure_is_from": "the Materials Project"}, {"formula": "FeAs2", "space_group": "Pnnm", "share_of_atoms": 0.375, "formation_energy_eV_per_atom": -0.134, "structure_is_from": "the Materials Project"}, {"formula": "As", "share_of_atoms": 0.125}], "energy_above_that_mixture_meV_per_atom": 8}, "structure": {"cell": {"a": 11.613, "b": 8.25, "c": 8.251, "beta": 134.68}, "sites": [["Fe", "4e", 0.25, 0.25, 0], ["Co", "4f", 0.25, 0.25, 0.5], ["As", "4i", 0.152, 0, 0.8035], ["As", "4i", 0.1606, 0, 0.5113], ["As", "8j", 0.0013, 0.3496, 0.345], ["As", "8j", 0.1504, 0.1563, 0.1523]], "relaxed_in": "r²SCAN", "before_relaxation": {"source": "a calculated one from the Alexandria database", "space_group": "C2/m", "cell": {"a": 11.71, "b": 8.302, "c": 8.294, "beta": 134.85}, "sites": [["Fe", "4e", 0.25, 0.25, 0], ["Co", "4f", 0.25, 0.25, 0.5], ["As", "4i", 0.157, 0, 0.809], ["As", "4i", 0.1593, 0, 0.5069], ["As", "8j", 0.0002, 0.348, 0.342], ["As", "8j", 0.1519, 0.1583, 0.152]]}}, "notes_on_the_results": {"notes": ["The states at the Fermi level are averaged over about 0.1 eV. Its bands overlap so little that this average may be what gives it most of them, so they and the Sommerfeld coefficient are only rough.", "Through its 6 As, Fe shares corners with 2 Fe (Fe–As–Fe 122°) and 4 Co. Through its 6 As, Co shares corners with 4 Fe and 2 Co (Co–As–Co 124°).", "The formation energy is relative to ferromagnetic bcc Fe, ferromagnetic fcc Co (lower in r²SCAN than its usual form) and black As (not its usual form).", "The relaxed crystal is itself among the listed phases, one from Alexandria.", "Any gap is under 0.05 eV, as the valence and conduction bands touch or nearly do.", "Its bands, in r²SCAN, touch or overlap only slightly, and that functional can close a real gap."]}, "run_times": {"relaxation_and_ground_state": ["The learned potential PET-OMat, first guess at the structure, which DFT may not use (16 atoms): 9 s on 4 vCPUs (AMD EPYC).", "r²SCAN single point (16 atoms, 32 k-points, spin-polarised): 30 s on 4 vCPUs (AMD EPYC).", "r²SCAN single point, 20 runs: from 12 s (16 atoms, 180 k-points, light settings) to 1.9 min (64 atoms, 48 k-points, spin-polarised, light settings) on 16 vCPUs (AMD EPYC), summing to 15 min.", "r²SCAN relaxation, 2 runs (spin-polarised, 5 steps): 62 s (16 atoms, 180 k-points) and 2.6 min (32 atoms, 150 k-points) on 16 vCPUs (AMD EPYC).", "r²SCAN single point with band energies, 3 runs (32 atoms, 150 k-points, spin-polarised): from 1.8 min (bands at 40 k-points) to 3.5 min (bands at 135 k-points) on 16 vCPUs (AMD EPYC), summing to 7.1 min.", "Together these used 6.9 vCPU-hours."]}}